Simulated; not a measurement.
{"formula": "Zr5Sb3As", "space_group": "P6_3/mcm", "property": "phonon spectrum", "method": {"name": "harmonic phonons by finite displacements in r²SCAN", "program": "The DFT code for the forces and phonopy 4.13 for the interpolation, with our own scripts for the force constants and sums", "known_error": "In our tests on crystals that r²SCAN makes metals without moments, the entropy at 298 K was typically 2% from the measured one and at worst 13% too low (13 crystals), the highest optical frequency at Γ, without any longitudinal shift, typically 4% and at worst 14% (14), and the zone's boundary wasn't tested."}, "notes": ["The force constants are from frozen waves at 4 distinct wavevectors, on a superlattice that is at least 11 Å across.", "The electrons are smeared by 0.15 eV, which weakens any anomaly that comes from the Fermi surface.", "The sums over the modes are given whether or not the crystal survives to each temperature, and leave out anharmonicity, thermal expansion and the electrons' part.", "The k-points can move a metal's low modes far: in our tests a denser mesh raised one by half in one metal, and made a large imaginary one real in another.", "An instability that the Fermi surface causes between the calculated wavevectors could be missed, as could a weak one to a uniform strain.", "The Debye temperature is that of a Debye spectrum with the same mean frequency, and can lie far from the usual one, which rests on the sound waves.", "The dispersion's lines are in the reciprocal axes of the conventional cell, and run from Γ up to the wave that doubles the primitive cell. A point with * is interpolated, which is least sure for the lowest branches, and can make a real mode imaginary.", "The values leave out spin–orbit coupling."], "values": {"has_imaginary_modes": false, "highest_frequency_cm-1": 266, "optical_frequencies_at_gamma_cm-1": [80, 80, 87, 94, 95, 95, 100, 104, 104, 106, 106, 106, 117, 117, 125, 126, 132, 132, 133, 133, 134, 134, 134, 136, 155, 156, 156, 158, 158, 162, 162, 172, 172, 174, 181, 181, 184, 184, 188, 195, 195, 198, 198, 206, 206, 211, 241, 242, 245, 245, 266], "frequencies_at_zone_boundary_cm-1": {"M": [54, 55, 58, 63, 80, 88, 88, 91, 96, 100, 101, 106, 106, 107, 112, 116, 117, 118, 122, 124, 126, 128, 133, 134, 137, 141, 146, 150, 151, 151, 153, 157, 158, 163, 170, 171, 174, 180, 183, 184, 184, 193, 194, 197, 198, 198, 205, 208, 210, 242, 244, 249, 258, 266], "L": [65, 65, 84, 84, 88, 88, 92, 92, 98, 98, 98, 98, 104, 104, 111, 111, 113, 113, 120, 120, 120, 120, 139, 139, 140, 140, 149, 149, 150, 150, 158, 158, 161, 161, 168, 168, 178, 178, 181, 181, 190, 190, 191, 191, 198, 198, 199, 199, 236, 236, 237, 237, 239, 239], "A": [73, 73, 73, 73, 83, 83, 94, 94, 94, 94, 101, 101, 110, 110, 110, 110, 110, 110, 119, 119, 119, 119, 126, 126, 131, 131, 131, 131, 159, 159, 165, 165, 165, 165, 175, 175, 187, 187, 187, 187, 192, 192, 193, 193, 193, 193, 194, 194, 237, 237, 237, 237, 241, 241]}, "dispersion_cm-1": {"(ζ, 0, 0)": {"ζ = 0": [0, 0, 0, 80, 80, 87, 94, 95, 95, 100, 104, 104, 106, 106, 106, 117, 117, 125, 126, 132, 132, 133, 133, 134, 134, 134, 136, 155, 156, 156, 158, 158, 162, 162, 172, 172, 173, 181, 181, 184, 184, 188, 195, 195, 198, 198, 206, 206, 211, 241, 242, 245, 245, 266], "ζ = 1/4*": [30, 31, 57, 74, 80, 82, 88, 88, 98, 100, 101, 102, 106, 107, 114, 115, 117, 117, 126, 129, 130, 132, 134, 137, 138, 141, 143, 148, 148, 152, 157, 160, 161, 167, 167, 171, 175, 179, 181, 183, 184, 191, 195, 196, 197, 199, 206, 207, 210, 241, 243, 247, 252, 266], "ζ = 1/2": [54, 55, 58, 63, 80, 88, 88, 91, 96, 100, 101, 106, 106, 107, 112, 116, 117, 118, 122, 124, 126, 128, 133, 134, 137, 141, 146, 150, 151, 151, 153, 157, 158, 163, 170, 171, 174, 180, 183, 184, 184, 193, 194, 197, 198, 198, 205, 208, 210, 242, 244, 249, 258, 266]}, "(ζ, ζ, 0)": {"ζ = 0": [0, 0, 0, 80, 80, 87, 94, 95, 95, 100, 104, 104, 106, 106, 106, 117, 117, 125, 126, 132, 132, 133, 133, 134, 134, 134, 136, 155, 156, 156, 158, 158, 162, 162, 172, 172, 173, 181, 181, 184, 184, 188, 195, 195, 198, 198, 206, 206, 211, 241, 242, 245, 245, 266], "ζ = 1/3*": [52, 61, 61, 70, 80, 80, 91, 93, 93, 95, 95, 103, 110, 110, 117, 118, 118, 121, 124, 124, 130, 131, 131, 136, 136, 139, 142, 142, 147, 150, 156, 156, 159, 168, 168, 168, 178, 178, 180, 186, 193, 193, 194, 197, 197, 201, 206, 206, 207, 243, 243, 255, 255, 266], "ζ = 1/2": [54, 55, 58, 63, 80, 88, 88, 91, 96, 100, 101, 106, 106, 107, 112, 116, 117, 118, 122, 124, 126, 128, 133, 134, 137, 141, 146, 150, 151, 151, 153, 157, 158, 163, 170, 171, 174, 180, 183, 184, 184, 193, 194, 197, 198, 198, 205, 208, 210, 242, 244, 249, 258, 266]}, "(0, 0, ζ)": {"ζ = 0": [0, 0, 0, 80, 80, 87, 94, 95, 95, 100, 104, 104, 106, 106, 106, 117, 117, 125, 126, 132, 132, 133, 133, 134, 134, 134, 136, 155, 156, 156, 158, 158, 162, 162, 172, 172, 173, 181, 181, 184, 184, 188, 195, 195, 198, 198, 206, 206, 211, 241, 242, 245, 245, 266], "ζ = 1/4*": [39, 39, 57, 88, 88, 91, 92, 92, 94, 97, 101, 101, 107, 107, 107, 108, 108, 117, 125, 125, 126, 126, 129, 132, 132, 138, 144, 145, 145, 152, 160, 160, 162, 169, 175, 175, 176, 178, 178, 183, 187, 187, 194, 194, 195, 195, 220, 220, 222, 226, 228, 244, 244, 258], "ζ = 1/2": [73, 73, 73, 73, 83, 83, 94, 94, 94, 94, 101, 101, 110, 110, 110, 110, 110, 110, 119, 119, 119, 119, 126, 126, 131, 131, 131, 131, 159, 159, 165, 165, 165, 165, 175, 175, 187, 187, 187, 187, 192, 192, 193, 193, 193, 193, 194, 194, 237, 237, 237, 237, 241, 241]}}, "density_of_states": {"bin_width_cm-1": 20, "percent_of_modes": [0, 1, 2, 4, 12, 15, 13, 12, 11, 15, 4, 5, 5, 1]}, "mean_frequency_cm-1": 148, "mean_frequency_by_element_cm-1": {"Zr": 150, "Sb": 134, "As": 182}, "debye_temperature_of_the_mean_frequency_K": 285, "widest_gap_cm-1": 0, "zero_point_energy_meV_per_atom": 27.6, "vibrational_free_energy_meV_per_atom": {"50 K": 27, "100 K": 23, "200 K": 3, "298 K": -29, "600 K": -170, "1000 K": -416}, "vibrational_entropy_J_per_K_mol_atoms": {"50 K": 3.4, "100 K": 12.2, "200 K": 26.2, "298 K": 35.5, "600 K": 52.5, "1000 K": 65.2}, "isochoric_heat_capacity_J_per_K_mol_atoms": {"50 K": 7.9, "100 K": 17.2, "200 K": 22.5, "298 K": 23.8, "600 K": 24.7, "1000 K": 24.8}, "isochoric_specific_heat_at_298_K_J_per_g_K": 0.239, "mean_on_site_force_constant_N_per_m": {"Zr": 134, "Sb": 143, "As": 164}, "rms_displacement_along_one_axis_at_298_K_Å": {"Zr": 0.076, "Sb": 0.073, "As": 0.076}, "rms_displacement_along_one_axis_at_0_K_Å": {"Zr": 0.038, "Sb": 0.034, "As": 0.039}, "rms_displacement_by_axis_at_298_K_Å": {"Zr": {"c": 0.081, "perpendicular to c": 0.074}, "Sb": {"c": 0.08, "perpendicular to c": 0.069}, "As": {"c": 0.082, "perpendicular to c": 0.073}}}, "structure": {"cell": {"a": 8.629, "c": 5.95}, "sites": [["Zr", "4d", "1/3", "2/3", 0], ["Zr", "6g", 0.2625, 0, 0.25], ["Sb", "6g", 0.6043, 0, 0.25], ["As", "2b", 0, 0, 0]], "relaxed_in": "r²SCAN", "starting_structure": "a calculated one from the Materials Project"}, "ground_state": {"method": "r²SCAN", "program": "dft", "energy_above_hull_meV_per_atom": 23, "magnetic_order": "none"}, "notes_on_the_results": {"notes": ["The zone's boundary is listed only where a wave doubles the cell. The softest mode there has 56% of its kinetic energy on Zr and 44% on Sb, and moves the atoms mostly perpendicular to c.", "The spectrum has no gap wider than 6 cm⁻¹."]}, "run_times": {"this_property": ["r²SCAN single point, 30 runs: from 16 s (18 atoms, 360 k-points) to 4.2 min (36 atoms, 180 k-points) on 16 vCPUs (AMD EPYC), summing to 77 min.", "phonopy, phonon spectrum and thermal properties from given force constants (18 atoms): 2 s on 4 vCPUs (AMD EPYC).", "phonopy, phonon density of states from given force constants (18 atoms): 2 s on 4 vCPUs (AMD EPYC).", "phonopy, phonon dispersion from given force constants (18 atoms): 2 s on 4 vCPUs (AMD EPYC).", "Together these used 21 vCPU-hours."]}}